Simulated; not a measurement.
{"formula": "VNiRuPt", "space_group": "Pmmm", "property": "magnetocrystalline anisotropy and orbital moments", "method": {"name": "r²SCAN with spin–orbit coupling, in the projected form, by second variation, summed by tetrahedra", "program": "dft", "known_error": "On 20 ferromagnetic metals in our tests, given their measured structures and orders, it had the measured easy direction for 16 and the anisotropy constant within a factor of two for 10, but another order can reverse its sign. r²SCAN has no unique form for spins that can tilt. On 60 random magnets with small cells, in the DFT code but with smearing, older PAW data and coarser k-meshes, the spin–orbit part in its multicollinear form, which we trust less, differed from the projected form's by a median of 21%, and had the other sign for 6. In the projected form, second variation came within 10% of self-consistent runs for 56 of the 58 of those that had both."}, "notes": ["In the calculated order, spins are opposed in all of the Ru–V pairs at 2.58 Å and in none of the Ni–Ru pairs at 2.66 Å. The real crystal's pattern can be another.", "The anisotropy is for 0 K, and includes the dipolar energy. We haven't tested the orbital moments against measurements.", "The remaining notes are on the crystal's structure and ground state.", "The magnetic orders were compared without spin–orbit coupling, which is strong on Ru, and can change which is lowest.", "r²SCAN can give a metal moments that are too large, or that the real one lacks, and can choose the wrong order."], "caution": "Some of these results are doubtful; see the notes after them.", "structure": {"cell": {"a": 3.569, "b": 3.732, "c": 3.942}, "sites": [["V", "1a", 0, 0, 0], ["Ni", "1g", 0, 0.5, 0.5], ["Ru", "1f", 0.5, 0.5, 0], ["Pt", "1d", 0.5, 0, 0.5]], "relaxed_in": "r²SCAN", "starting_structure": "a calculated one from the Alexandria database"}, "values": {"anisotropy_constant_MJ_per_m3": 0.28, "anisotropy_energy_meV_per_magnetic_atom": 0.031, "easy_axis": "a", "hard_axis": "c", "direction_is_clear_of_the_k_point_error": false, "spin_magnetisation_T": 0.15, "orbital_moments_μB": {"spins along a": {"V": -0.013, "Ni": 0.028, "Ru": 0.056, "Pt": 0.036}, "spins along b": {"V": -0.013, "Ni": 0.026, "Ru": 0.047, "Pt": 0.045}}}, "ground_state": {"method": "r²SCAN", "program": "dft", "energy_above_hull_meV_per_atom": 18, "magnetic_order": "ferrimagnetic"}, "notes_on_the_results": {"notes": ["Spin–orbit coupling is added to the collinear state by second variation. In r²SCAN the spin moments within atomic spheres are V −0.97, Ni 0.71, Ru 0.87, Pt 0.20 μB. The magnetic atoms are taken to be those of V, Ni and Ru.", "The easiest direction comes out as a. Spins along b cost 0.0308 meV per magnetic atom more, and along c, the hardest, 0.0808. The barrier between the first two is K = 0.282 MJ/m³, to within about 0.179 from the k-points and how they are summed. K is too near its error, so which direction is easier isn't settled.", "In meV per magnetic atom, the energy along b less that along a is made of +0.0252 from spin–orbit coupling in second variation with smearing, +0.0012 from removing the smearing and +0.0044 from the dipolar fields between the atoms (without a sample's shape). Half the change in each element's spin–orbit energy is V +0.0060, Ni +0.0135, Ru +0.0848, Pt −0.0946. That splits what two elements cause together equally between them, and would add up to the first part if second order were exact.", "Orbital moments are means over a site's atoms, projected on orthogonalised (Löwdin) atomic orbitals, in second variation, and positive where parallel to the atom's spin.", "The anisotropy field 2|K|/M would be 4.8 T and the hardness 4.05, but no field, magnetic hardness or energy product is given as a value, since K's sign isn't settled.", "The elements' parts nearly cancel, so second variation may be far off a self-consistent result.", "The dipolar part is summed over the spin density of the run without spin–orbit coupling. It leaves out each atom's field on itself, taking an atom to be all the points that lie nearest to it. With touching spheres as the atoms, it would be +0.0043 meV per magnetic atom, in place of +0.0044.", "In its projected form, r²SCAN sees the spin density only along the direction that is being tested, so a tilt of the spins away from that direction has no exchange field.", "The finest k-mesh has 18,522 points. The directions' energies are summed on it by tetrahedra, which have no smearing but converge more slowly with the k-mesh. The density, the spin and orbital moments and the elements' shares have a Gaussian smearing of 0.1 eV. The PAW data and the cutoff, of 627 eV, are the defaults of the DFT code."]}, "run_times": {"this_property": ["r²SCAN single point (4 atoms, 686 k-points, spin-polarised): 15 s on 4 vCPUs (Intel Xeon).", "NumPy and SciPy, dipolar sum over the spin density: 2 s on 4 vCPUs (Intel Xeon).", "r²SCAN single point with force-theorem magnetic anisotropy, continued from the converged state, 2 runs (4 atoms, 686 k-points, spin-polarised): 98 s (5,488-point k-mesh for the non-self-consistent bands) and 3.6 min (18,522-point k-mesh for the non-self-consistent bands) on 4 vCPUs (Intel Xeon).", "Together these used 22 vCPU-minutes."]}}